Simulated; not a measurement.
{"step": "Ir(C2H4)2(Cp)* → Ir(C2H4)(Cp)* + C2H4*", "covered_by": "(Cp)*, 3 in the cell, or 1.9 a nm²", "abbreviations": {"Cp": "cyclopentadienyl, C5H5"}, "face": "Ir(111)", "about": "Part of a network of reactions for the thermal atomic layer deposition of Ir on itself. The slab was cut from the crystal at rev-vdW-DF2's lattice (a = 3.859 Å), and is 11.1 Å thick, with its lowest 67% of atoms held. In rev-vdW-DF2's tests of this slab with Cl, CO and an adatom, a finer k-mesh than the energies' moved an energy of adsorption by up to 0.02 eV (1.0%), a wider cell (where the site was the same) by 0.05 eV (2.3%), and more held layers by 0.06 eV (2.9%), where the percentages are of those energies' mean size.", "method": "Plane-wave PAW DFT in our DFT code. rev-vdW-DF2 made the structures and vibrations, from starts that learned potentials proposed, and r²SCAN+rVV10, optB88-vdW and RPBE are single points on those structures. optB88-vdW is close kin to rev-vdW-DF2, so their agreement shows little. RPBE has no dispersion, so it binds large fragments too weakly, to the slab and to each other. A star marks what is adsorbed. Energies are electronic, with no zero-point energy unless they say so. PET-MAD ran with D3 dispersion. The slab is Ir150, with its lowest 100 atoms held, in a cell of 1.61 nm² by 30 Å, with a dipole correction. Its k-mesh is 2×2 shifted for structures and 3×3 shifted for energies, which are extrapolated from a Gaussian smearing of 0.2 eV. Each energy had a search for lower electronic states. rev-vdW-DF2's also tested for a magnet, and the other methods have spin only where it found one. In a bond or a structure the slab's atoms are marked (s) and the layer's (l), and z is from the slab's highest atom under the layer alone. Atoms count as bonded within 1.22 times the sum of their covalent radii plus 0.1 Å, and hollows of different stacking aren't told apart. Wavenumbers are with the slab held still, so by the reduced mass the stretch of a bond to one of its atoms is too low, by up to about half where that atom is much the lighter. The layer is held still too, so the stretch of a heavy atom's bond to one of its light atoms can be several times too low. The layer's copies are spectators, and whatever the equation names is added to them. Every structure has that same count, which stay whole on the slab but are arranged anew, and its energy is taken against the layer alone, as its own search arranged it, which needn't be the lowest way. What is added can squeeze the spectators into the rest of a small cell, which can cost more than on a wide face at this coverage. Only a metal atom that is added, bare or in a complex, may bond to spectators, and not if one of its ligands is their like. Any other bond to one counts as another species, and so as another step. Whether such a layer would form, or last at a process's temperature, isn't tested here. Each reactant and product is at its lowest found, in a cell of its own with the whole layer. But Ir(C2H4)2(Cp)* was sought by landing the free molecule, so a lower form may lie behind a barrier. A path may pass through such a form, and the values still count from the given one.", "the_layer_alone_in_rev-vdW-DF2": {"copies_by_their_bonds": {"C to 1 Ir (×5)": 3}}, "search": "The learned potential PET-MAD began 32 scans, tried tops in 112 further arrangements of the spectators, and refined the lowest. DFT tried 2 of its lowest paths, and a lower one may exist. Moves between sites, of the spectators too, are taken to be faster than the step.", "known_errors": ["Against 15 barriers of small molecules on Ru, Rh, Ir and NiAl, derived from measurements (three are those of functionals that match molecular beams, one of them RPBE), the mean absolute error was 0.41 eV (46% of the mean size) in rev-vdW-DF2, 0.50 (55%) in r²SCAN+rVV10, 0.35 (39%) in optB88-vdW and 0.16 (18%) in RPBE. On average rev-vdW-DF2 put the 7 from the gas 0.56 eV (77%) too low, the 5 splittings on the surface 0.29 eV (31%) too low and the 3 recombinations 0.28 eV (22%) too high. In rev-vdW-DF2, 29 differences between them of over 0.2 eV (0.87 on average) were 58% off, and 86% had the right sign. So rev-vdW-DF2 missed our pass mark (0.2 eV and 25%, with differences under 50% off and 85% right in sign). RPBE met it. Trends between faces are barely tested. No measured case had a halogen, a precursor or a large ligand, or was on Mo or a silicide.", "In all 26 whole reactions that were checked against tabulated enthalpies (of metal halides, carbonyls and RuO₄), all four methods put the way from the gaseous precursor to the film too far uphill, by a mean 1.6 to 1.9 eV a molecule (47% to 57% of the mean size). Their spread doesn't show this error, and how it's shared among the steps is unknown.", "That check is of clean faces. Among spectators only two values were checked, water's binding among O on Ru and CO's barrier to burning among O on Rh (with 0.44 of a layer, against the measured 0.5), and the mean absolute error was 0.18 eV (20% of the mean size) in rev-vdW-DF2, 0.33 (37%) in r²SCAN+rVV10, 0.18 (21%) in optB88-vdW and 0.27 (30%) in RPBE. These are too few for a pass.", "A lower arrangement may exist. A fragment that is no step's reactant has seldom had such a start.", "Of 161 random states and tops on covered faces, a search twice as long from another seed found one lower by over 0.1 eV for 29 (18%), by 1.12 eV at most, and only a higher one for 25. It found one for 1 of the 2 that had none.", "In 14 random cases with no spin in the narrower cells, VASP's r²SCAN+rVV10 gave the saddles' heights over their two ends within 0.008 eV of this program's on average (1.0% of their mean size), and 0.04 eV at worst."], "outcome": "The top is a saddle that was converged on DFT's forces, with a negative curvature along its mode. DFT relaxations from its two sides gave the structures before and after it. Those could stop at 0.05 eV/Å, so either may be a shelf and no true minimum.", "top_above_the_reactants_eV": {"covered": {"rev-vdW-DF2": 1.35, "r²SCAN+rVV10": 1.41, "optB88-vdW": 1.29, "RPBE": 2.2, "range": "0.91 eV, 58% of their mean size (0.12 eV without RPBE)"}}, "top_above_the_free_molecule_eV": {"covered": {"rev-vdW-DF2": 0.35, "r²SCAN+rVV10": 0.18, "optB88-vdW": 0.07, "RPBE": 2.63, "range": "2.56 eV, 317% of their mean size (0.28 eV without RPBE)", "signs": "agree"}}, "rates": {"about": "By transition-state theory, at kT/h over the highest in free energy of the top and the two sides, with no tunnelling, diffusion or count of equivalent paths. Where two fragments meet, a constant is per site, and is to be multiplied by both coverages. The adsorbate's atoms vibrate harmonically on a rigid slab, with imaginary modes and those under 50 cm⁻¹ raised to that, which understates the entropy of what is loosely bound. They leave out the layer's own vibrations and the entropy of its arrangements. The products apart have no energy here, so no rise to them is counted.", "°C": [200, 300, 400], "forward": {"rev-vdW-DF2_zero_point_change_to_the_top_eV": -0.1, "rev-vdW-DF2_prefactor_over_the_top_at_300_°C_per_s": "3.0e+12", "log10_rate_constant_per_s": {"rev-vdW-DF2": [-0.8, 1.6, 3.2], "r²SCAN+rVV10": [-1.5, 1.0, 2.8], "optB88-vdW": [-0.2, 2.1, 3.7], "RPBE": [-9.9, -5.9, -3.1], "range": [9.7, 8.0, 6.8], "range_without_RPBE": [1.3, 1.1, 0.9]}}, "from_the_gas": {"about": "Of an ideal gas that is trapped at every collision, and then either leaves or takes this step, on 15 sites a nm². It assumes a free way to where the path begins, which may be a ready hole in the layer, so the real chance may be orders of magnitude lower.", "collisions_per_site_and_s_at_10_Pa": [4600.0, 4100.0, 3800.0], "log10_chance_per_collision_if_the_way_in_is_free": {"rev-vdW-DF2": [-8.1, -7.4, -6.9], "r²SCAN+rVV10": [-6.3, -5.9, -5.6], "optB88-vdW": [-5.2, -5.0, -4.9], "RPBE": [-32.4, -27.5, -24.0], "range": [27.2, 22.5, 19.1], "range_without_RPBE": [2.9, 2.4, 2.0]}}}, "in_rev-vdW-DF2": {"apart": {"Ir(C2H4)2(Cp)*": "no bond to the slab"}, "along_the_path": {"before": {"eV_against_the_top_on_the_structures_mesh": -0.19, "parting_Ir1–C2_Å": 2.26, "bonded": "no bond to the slab"}, "top": {"eV_against_the_top_on_the_structures_mesh": 0.0, "parting_Ir1–C2_Å": 2.34, "bonded": "Ir to 1 Ir"}, "after": {"eV_against_the_top_on_the_structures_mesh": -1.61, "parting_Ir1–C2_Å": 4.63, "bonded": "Ir to 3 Ir"}}, "at_the_top": {"bonds_to_the_slab_Å": {"Ir1–Ir(s)": [2.79]}, "own_bonds_Å": {"Ir1–C2": 2.34, "C2–C5": 1.38, "Ir1–C8": 2.14, "Ir1–C11": 2.14, "C8–C11": 1.41, "Ir1–C14": 2.22, "Ir1–C16": 2.32, "C14–C16": 1.43, "Ir1–C18": 2.34, "C16–C18": 1.42, "Ir1–C20": 2.36, "C18–C20": 1.44, "Ir1–C22": 2.27, "C14–C22": 1.45, "C20–C22": 1.41}, "bader_charge_e": 0.35, "bader_charges_e": {"Ir1": 0.48, "C2": -0.1, "C5": -0.09, "C8": -0.1, "C11": -0.09, "C14": -0.09, "C16": -0.08, "C18": -0.1, "C20": -0.07, "C22": -0.07}, "work_function_eV": {"the_layer_alone": 4.04, "with_it": 3.31}, "wavenumbers_cm-1": "80i 39 43 57 66 83 116 132 163 168 186 199 217 255 257 262 308 430 441 502 512 544 738 763 774 788 795 803 804 828 867 869 873 891 911 956 965 973 986 1003 1033 1037 1105 1152 1190 1197 1235 1239 1326 1337 1372 1375 1385 1421 1447 1483 2777 2798 2883 2936 3013 3024 3042 3051 3086 3127 3136 3145 3155", "to_the_nearest_spectators_Å": ["H19–H(l) 2.23", "H15–H(l) 2.32", "H19–H(l) 2.35"], "structure_Å": "Ir1 0.00 0.00 2.89; C2 -2.33 -0.17 3.09; H3 -2.56 0.37 2.14; H4 -2.56 0.37 4.01; C5 -2.39 -1.54 3.06; H6 -2.40 -2.08 2.10; H7 -2.44 -2.13 3.98; C8 -0.66 2.02 3.13; H9 -1.31 2.34 2.29; H10 -1.07 2.20 4.13; C11 0.74 2.01 2.91; H12 1.42 2.16 3.75; H13 1.14 2.34 1.94; C14 2.03 -0.54 3.62; H15 2.91 0.01 3.30; C16 1.54 -1.73 3.02; H17 1.96 -2.21 2.13; C18 0.39 -2.14 3.75; H19 -0.21 -3.02 3.52; C20 0.21 -1.26 4.87; H21 -0.57 -1.33 5.63; C22 1.21 -0.27 4.79; H23 1.35 0.56 5.49; Ir(s) -0.13 0.13 0.11; H(l) -1.42 -4.54 2.41; H(l) 4.57 1.36 2.41; H(l) 1.17 -4.56 2.42"}}, "notes": ["Ir(C2H4)2(Cp)* is bound differently on the clean face (C to 1 Ir), so the two faces' values are of unlike states.", "The clean face's top is no saddle.", "The two faces' tops are bound in unlike ways, so their difference includes a change of path.", "In RPBE the reactant lies above the free molecule at this structure, so barriers and rates from that state mean little there."], "run_times": ["a search for a fragment's layers with the learned potential PET-MAD (230 atoms): 4,885 s on 16 vCPUs (AMD EPYC).", "anneals by molecular dynamics, and relaxations with a learned potential, and not DFT (180 atoms): 146 s on one shared H100.", "relaxations with a learned potential, and not DFT (180 atoms): 1 s on one shared H100.", "rev-vdW-DF2 relaxation of a slab in our DFT code, 4 runs (180 atoms): 257 to 403 s each on 16 vCPUs (AMD EPYC, Intel Xeon).", "a run of our DFT code that needed more memory (180 atoms): 338 s on 16 vCPUs (AMD EPYC).", "rev-vdW-DF2 single point on a slab in our DFT code, with a search for lower electronic states, 2 runs (180 to 203 atoms): 884 to 2,140 s each on 32 vCPUs (AMD EPYC, Intel Xeon).", "a search for a fragment's poses with the learned potential PET-MAD (173 atoms): 1,392 s on 16 vCPUs (AMD EPYC).", "a search for a step's saddles with the learned potential PET-MAD, 2 runs (173 to 203 atoms): 6,745 to 9,484 s each on 16 vCPUs (AMD EPYC, Intel Xeon).", "a search for a fragment's poses among spectators with the learned potential PET-MAD (203 atoms): 697 s on 16 vCPUs (AMD EPYC).", "rev-vdW-DF2 search for a saddle and its ends in our DFT code, with the learned potential PET-MAD choosing the steps, 2 runs (203 atoms): 11,929 to 20,434 s each on 16 vCPUs (AMD EPYC, Intel Xeon).", "r²SCAN+rVV10 single point on a slab in our DFT code, with a search for lower electronic states (180 atoms): 746 s on 16 vCPUs (AMD EPYC).", "optB88-vdW single point on a slab in our DFT code, with a search for lower electronic states (180 atoms): 331 s on 16 vCPUs (AMD EPYC).", "RPBE single point on a slab in our DFT code, with a search for lower electronic states (180 atoms): 235 s on 16 vCPUs (AMD EPYC).", "rev-vdW-DF2 single point on a slab in our DFT code, with a search for lower electronic states (180 atoms): 118 s on 16 vCPUs (AMD EPYC).", "rev-vdW-DF2 relaxation of a held top in our DFT code, with the learned potential PET-MAD choosing the steps (203 atoms): 315 s on 16 vCPUs (Intel Xeon).", "r²SCAN+rVV10 single point on a slab in our DFT code, with a search for lower electronic states (203 atoms): 775 s on 32 vCPUs (Intel Xeon).", "optB88-vdW single point on a slab in our DFT code, with a search for lower electronic states (203 atoms): 340 s on 32 vCPUs (Intel Xeon).", "RPBE single point on a slab in our DFT code, with a search for lower electronic states (203 atoms): 148 s on 32 vCPUs (AMD EPYC).", "rev-vdW-DF2 force constants of an adsorbate by finite differences in our DFT code, 4 runs (203 atoms): 2,735 to 3,582 s each on 16 vCPUs (Intel Xeon)."]}